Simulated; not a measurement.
{"material": "amorphous SiO₂/largely crystalline HfO₂ with an oxide layer of 75% Sc and 25% Ga", "family": "dipole layers between amorphous silica and largely crystalline hafnia", "design": {"dopant": "Ga", "codopant": "Sc", "share": 75}, "added_cations_1e14_per_cm2": {"Ga": 1.81, "Sc": 5.44}, "method": "Learned potentials made this structure. NEP89 quenched the two films, and PET-MAD relaxed them, and then, with every mass set to 25 u, melted the middle of the stack at 5000 K, held it at 3200 K for 4.5 ps, cooled it to 1400 K in 9 ps and then to 100 K, and relaxed it. r²SCAN at 500 eV (PAW, Γ point, dipole correction) then relaxed it for up to 12 steps, towards 0.12 eV/Å. Atoms tagged 0 stayed where the potentials put them, and those tagged 2 moved as one body. The undoped stacks' and crystalline oxides' values were calculated beforehand in the DFT code, with the same PAW files. A threshold shift is the vacuum step of a blank, which is the same stack with a layer of HfO₂, less this stack's.", "check_against_measurements": "This method missed its check: for six elements, differences between mean shifts were 0.32 V off, where 0.25 was allowed and predicting no change gives 0.44. That supports a large change's direction, and not its size. The other quantities are unchecked. No measured shift was compared for Ga. Measured with Sc alone, in other stacks: −0.05 V for a whole film of its oxide, with fixed charge taken out (Adachi et al., ECS Transactions 11(4), 157, 2007).", "limits": "There is no silicon channel, gate metal or fixed charge, and the layer was put at the interface by hand. The potentials have no explicit long-range electrostatics. PET-MAD's energies favour large dipoles more than r²SCAN's do, so it probably exaggerates differences between layers. The slab's free faces can set its gap. The melt's height is fixed by an assumed volume for each oxide, which the added thickness mostly repeats.", "note": "This is one small glass. Its step scatters from glass to glass by 0.6 to 1.2 V, depending on the layer, so only the mean of many is a prediction. A state's shares are as the DFT code divides it among the atoms, and another division would give other shares.", "zero_of_the_shifts": "The blank only adds HfO₂ to HfO₂, which should shift nothing, yet its vacuum step lies 0.26 ± 0.05 V from that of the stack with no layer, for an unknown cause. So the zero of these shifts is unsure by about that much, and those from the blank were mostly more negative than the measured ones. This layer's mean shift is negative from the blank and positive from the stack with no layer, so the calculation doesn't show which way it moves a threshold.", "threshold_shift_of_all_cells_V": {"mean": -0.206, "standard_error": 0.065, "cells": 125, "mean_from_the_stack_with_no_layer": 0.062}, "r2SCAN": {"vacuum_step_hafnia_less_silica_eV": -2.442, "slab_gap_eV": 3.493, "highest_filled_state_shares": {"O": 0.96, "Si": 0.04, "Hf": 0.0, "Ga": 0.0, "Sc": 0.0}, "lowest_empty_state_shares": {"O": 0.45, "Si": 0.0, "Hf": 0.33, "Ga": 0.2, "Sc": 0.01}, "threshold_shift_V": 0.802, "largest_force_left_eV_per_angstrom": 0.044, "dopants": {"Ga": {"effective_coordination_number": 3.76, "oxygen_bond_angstrom": 1.868, "share_of_its_oxygens_on_Si": 0.25, "share_of_its_oxygens_on_Hf": 0.88}, "Sc": {"effective_coordination_number": 4.66, "oxygen_bond_angstrom": 2.056, "share_of_its_oxygens_on_Si": 0.45, "share_of_its_oxygens_on_Hf": 0.55}}, "Si_O_Si_bridges": 41, "oxygens_on_one_Si": 14, "O_O_bonds": 0}, "HSE06_on_that_structure": {"vacuum_step_hafnia_less_silica_eV": -2.619, "slab_gap_eV": 4.603}, "structure_from_the_learned_potentials": {"cell_angstrom": [10.5, 10.5, 29.0], "elements": "O O Si O Si O Si O O O O Si O Si O O Si O O O O O O Si O O O O Si O O O Si Si Si O O Si O O Si O Si O O Si Si O O Si O Si Si O Si Si O O O O O O O O O O O Si O O Si Si O O Hf Hf O O O Hf Hf O O O O Hf Hf O Hf O Hf Hf O O O O O O O Hf Hf O O O O O O O O O Hf Hf O O O Hf Hf O O Hf O Hf O O O O Hf O Hf Hf O Hf Hf O O O O O Hf O Hf O O O Ga O Sc Sc O O Sc O O Sc O Sc O Sc O O O O O Ga", "tags": "00001100111011010101000000110000100001011011001110101111010001100100101011122122111212212221211121221111211112211212122221222111222112221212122111111111111111111111", "positions_angstrom": [[2.664, 7.051, 7.596], [5.564, 3.476, 8.067], [6.219, 0.589, 7.097], [2.446, 10.055, 9.007], [5.63, 5.07, 13.464], [7.658, 10.114, 10.767], [6.163, 3.412, 6.567], [1.375, 8.033, 5.563], [2.517, 0.199, 19.396], [6.693, 6.66, 10.136], [9.631, 7.339, 14.623], [8.824, 4.387, 7.385], [4.162, 4.726, 14.036], [6.189, 10.149, 11.578], [7.292, 1.156, 8.209], [2.435, 9.454, 14.0], [5.41, 6.345, 6.073], [4.129, 7.063, 9.985], [6.736, 7.254, 5.764], [9.854, 8.488, 12.348], [0.376, 8.959, 7.814], [8.032, 5.595, 8.065], [9.531, 3.603, 8.625], [0.558, 3.048, 8.647], [3.46, 4.846, 8.645], [6.916, 9.828, 6.363], [6.7, 5.808, 14.49], [9.518, 4.664, 14.617], [0.179, 8.973, 6.216], [4.008, 6.889, 5.379], [3.392, 2.081, 8.667], [5.607, 4.732, 5.749], [2.848, 3.802, 13.849], [7.649, 8.38, 6.555], [3.836, 6.4, 8.523], [9.908, 4.815, 6.244], [5.872, 1.86, 6.1], [9.229, 8.7, 13.83], [5.21, 6.528, 7.672], [10.231, 9.854, 10.065], [1.128, 2.755, 11.749], [7.77, 8.082, 8.165], [5.414, 7.14, 10.989], [9.182, 7.186, 10.122], [9.162, 8.438, 5.917], [3.307, 0.58, 8.045], [7.94, 6.828, 9.142], [1.931, 0.199, 16.402], [2.409, 3.616, 12.304], [0.934, 4.253, 6.139], [5.38, 6.135, 12.26], [4.21, 3.451, 8.931], [7.265, 0.948, 9.822], [5.625, 0.687, 10.362], [1.05, 9.299, 9.228], [9.752, 3.167, 13.973], [0.987, 2.714, 5.517], [4.646, 3.488, 10.471], [1.383, 4.032, 7.668], [1.86, 5.415, 5.505], [4.829, 0.07, 7.793], [1.07, 2.986, 10.153], [10.294, 3.396, 12.469], [2.594, 0.757, 6.59], [7.766, 3.491, 6.585], [8.428, 2.22, 14.128], [0.278, 0.039, 5.71], [2.464, 6.873, 5.976], [5.537, 8.669, 11.594], [0.528, 1.597, 7.899], [10.108, 8.355, 10.78], [1.073, 1.298, 6.369], [7.204, 7.298, 16.483], [2.922, 2.283, 14.505], [0.785, 6.99, 18.183], [2.44, 8.717, 23.2], [0.97, 8.72, 21.807], [6.042, 0.695, 12.839], [8.941, 8.728, 21.599], [2.442, 1.715, 23.2], [8.886, 8.812, 19.506], [10.218, 10.481, 19.981], [7.808, 5.468, 18.232], [1.294, 10.469, 23.621], [10.01, 3.445, 19.94], [2.441, 5.213, 23.198], [10.358, 3.467, 22.084], [7.294, 0.623, 16.009], [7.695, 5.219, 23.184], [3.739, 6.966, 23.57], [5.104, 6.968, 22.094], [0.966, 10.351, 18.125], [3.738, 10.466, 23.575], [7.642, 3.642, 16.328], [7.308, 7.695, 19.57], [4.733, 3.486, 20.013], [8.941, 1.718, 21.602], [0.222, 2.197, 14.876], [0.973, 5.216, 21.801], [5.102, 10.468, 22.097], [3.747, 5.159, 19.447], [5.067, 8.649, 17.946], [7.77, 10.482, 18.913], [1.816, 7.369, 16.16], [3.687, 8.722, 21.614], [4.736, 7.904, 14.96], [10.12, 8.81, 17.86], [7.516, 3.048, 19.253], [10.174, 5.834, 16.876], [6.216, 8.719, 21.801], [5.105, 3.467, 22.094], [8.951, 1.643, 19.401], [1.993, 5.576, 18.828], [6.219, 1.716, 21.808], [4.516, 10.495, 16.11], [10.36, 6.968, 22.083], [3.223, 8.907, 15.621], [8.992, 6.971, 23.552], [6.548, 10.466, 23.619], [7.694, 8.719, 23.186], [8.944, 5.22, 21.599], [8.24, 5.442, 16.063], [1.294, 3.468, 23.621], [8.99, 10.47, 23.562], [3.69, 1.714, 21.614], [2.139, 8.482, 18.463], [0.631, 6.148, 15.144], [4.983, 10.447, 20.008], [7.696, 1.717, 23.19], [10.356, 10.47, 22.087], [3.739, 3.463, 23.57], [3.775, 8.911, 19.511], [3.906, 1.683, 19.512], [6.219, 5.219, 21.8], [6.549, 3.471, 23.615], [1.297, 6.965, 23.615], [4.612, 6.959, 19.9], [8.989, 3.469, 23.555], [6.204, 6.933, 18.202], [3.69, 5.214, 21.614], [3.623, 1.768, 16.347], [0.972, 1.719, 21.805], [6.55, 6.97, 23.614], [5.228, 2.812, 15.841], [6.478, 7.701, 14.762], [1.27, 1.23, 12.207], [9.226, 1.018, 15.716], [6.205, 3.458, 17.653], [7.631, 2.311, 10.552], [2.918, 2.609, 18.037], [5.932, 2.539, 11.483], [5.32, 1.612, 18.064], [5.073, 5.22, 17.924], [6.171, 10.422, 17.501], [10.169, 7.089, 19.886], [6.511, 1.91, 14.556], [6.264, 3.611, 13.148], [1.366, 0.591, 14.027], [1.149, 7.994, 10.242], [7.605, 8.765, 13.825], [9.931, 10.029, 14.509], [1.74, 4.669, 14.613], [9.996, 1.259, 17.678], [8.594, 4.616, 19.672]]}, "structure_after_r2SCAN": {"cell_angstrom": [10.5, 10.5, 29.0], "elements": "O O Si O Si O Si O O O O Si O Si O O Si O O O O O O Si O O O O Si O O O Si Si Si O O Si O O Si O Si O O Si Si O O Si O Si Si O Si Si O O O O O O O O O O O Si O O Si Si O O Hf Hf O O O Hf Hf O O O O Hf Hf O Hf O Hf Hf O O O O O O O Hf Hf O O O O O O O O O Hf Hf O O O Hf Hf O O Hf O Hf O O O O Hf O Hf Hf O Hf Hf O O O O O Hf O Hf O O O Ga O Sc Sc O O Sc O O Sc O Sc O Sc O O O O O Ga", "tags": "00001100111011010101000000110000100001011011001110101111010001100100101011122122111212212221211121221111211112211212122221222111222112221212122111111111111111111111", "positions_angstrom": [[2.664, 7.051, 7.596], [5.564, 3.476, 8.067], [6.219, 0.589, 7.097], [2.446, 10.055, 9.007], [5.542, 5.026, 13.432], [7.638, 10.079, 10.755], [6.163, 3.412, 6.567], [1.375, 8.033, 5.563], [2.38, 0.09, 19.379], [6.684, 6.653, 10.138], [9.521, 7.236, 14.561], [8.824, 4.387, 7.385], [4.078, 4.664, 14.003], [6.167, 10.125, 11.561], [7.292, 1.156, 8.209], [2.352, 9.359, 13.987], [5.41, 6.345, 6.073], [4.11, 7.065, 9.983], [6.736, 7.254, 5.764], [9.805, 8.461, 12.329], [0.376, 8.959, 7.814], [8.032, 5.595, 8.065], [9.531, 3.603, 8.625], [0.558, 3.048, 8.647], [3.46, 4.846, 8.645], [6.916, 9.828, 6.363], [6.601, 5.759, 14.468], [9.417, 4.562, 14.593], [0.179, 8.973, 6.216], [4.008, 6.889, 5.379], [3.392, 2.081, 8.667], [5.607, 4.732, 5.749], [2.773, 3.727, 13.833], [7.649, 8.38, 6.555], [3.836, 6.4, 8.523], [9.908, 4.815, 6.244], [5.872, 1.86, 6.1], [9.143, 8.619, 13.795], [5.21, 6.528, 7.672], [10.22, 9.852, 10.061], [1.073, 2.692, 11.732], [7.77, 8.082, 8.165], [5.396, 7.125, 10.977], [9.18, 7.171, 10.107], [9.162, 8.438, 5.917], [3.307, 0.58, 8.045], [7.93, 6.824, 9.135], [1.803, 0.108, 16.365], [2.344, 3.556, 12.293], [0.934, 4.253, 6.139], [5.33, 6.105, 12.24], [4.21, 3.451, 8.931], [7.269, 0.923, 9.816], [5.621, 0.678, 10.349], [1.047, 9.299, 9.226], [9.669, 3.075, 13.938], [0.987, 2.714, 5.517], [4.635, 3.489, 10.476], [1.383, 4.032, 7.668], [1.86, 5.415, 5.505], [4.829, 0.07, 7.793], [1.059, 2.952, 10.15], [10.228, 3.318, 12.446], [2.594, 0.757, 6.59], [7.766, 3.491, 6.585], [8.347, 2.129, 14.078], [0.278, 0.039, 5.71], [2.464, 6.873, 5.976], [5.512, 8.649, 11.587], [0.528, 1.597, 7.899], [10.092, 8.348, 10.76], [1.073, 1.298, 6.369], [7.104, 7.24, 16.459], [2.836, 2.198, 14.47], [0.658, 6.914, 18.123], [2.276, 8.624, 23.167], [0.805, 8.628, 21.773], [6.004, 0.659, 12.828], [8.776, 8.636, 21.566], [2.278, 1.623, 23.166], [8.756, 8.716, 19.466], [10.083, 10.389, 19.95], [7.685, 5.377, 18.193], [1.13, 10.376, 23.587], [9.879, 3.346, 19.911], [2.277, 5.121, 23.164], [10.193, 3.374, 22.051], [7.181, 0.608, 16.006], [7.53, 5.126, 23.151], [3.575, 6.873, 23.536], [4.94, 6.875, 22.061], [0.847, 10.262, 18.087], [3.573, 10.374, 23.542], [7.48, 3.58, 16.247], [7.169, 7.618, 19.519], [4.578, 3.393, 19.986], [8.776, 1.625, 21.569], [0.127, 2.105, 14.854], [0.808, 5.123, 21.768], [4.937, 10.375, 22.063], [3.619, 5.076, 19.41], [4.932, 8.553, 17.911], [7.639, 10.391, 18.878], [1.685, 7.268, 16.112], [3.522, 8.629, 21.581], [4.641, 7.819, 14.969], [9.992, 8.728, 17.82], [7.39, 2.944, 19.186], [10.066, 5.751, 16.829], [6.052, 8.626, 21.767], [4.941, 3.374, 22.06], [8.815, 1.529, 19.35], [1.872, 5.53, 18.81], [6.054, 1.623, 21.774], [4.389, 10.407, 16.093], [10.195, 6.875, 22.049], [3.111, 8.804, 15.61], [8.827, 6.878, 23.519], [6.384, 10.373, 23.585], [7.529, 8.626, 23.152], [8.78, 5.127, 21.566], [8.131, 5.364, 16.014], [1.13, 3.375, 23.587], [8.825, 10.378, 23.529], [3.526, 1.622, 21.58], [2.025, 8.406, 18.385], [0.519, 6.042, 15.09], [4.834, 10.351, 19.981], [7.531, 1.624, 23.156], [10.192, 10.378, 22.054], [3.574, 3.37, 23.536], [3.645, 8.813, 19.471], [3.76, 1.591, 19.472], [6.054, 5.126, 21.766], [6.385, 3.378, 23.582], [1.132, 6.872, 23.582], [4.486, 6.866, 19.874], [8.824, 3.376, 23.522], [6.078, 6.85, 18.147], [3.526, 5.121, 21.58], [3.489, 1.673, 16.322], [0.808, 1.626, 21.772], [6.386, 6.877, 23.58], [5.083, 2.739, 15.826], [6.383, 7.647, 14.728], [1.207, 1.164, 12.186], [9.126, 0.931, 15.674], [6.058, 3.368, 17.596], [7.632, 2.276, 10.563], [2.759, 2.503, 18.009], [5.913, 2.514, 11.46], [5.167, 1.514, 18.029], [4.95, 5.133, 17.897], [6.043, 10.336, 17.442], [10.043, 7.012, 19.846], [6.423, 1.897, 14.537], [6.193, 3.571, 13.146], [1.273, 0.492, 13.988], [1.14, 7.996, 10.246], [7.521, 8.705, 13.797], [9.841, 9.93, 14.506], [1.659, 4.561, 14.628], [9.873, 1.172, 17.646], [8.466, 4.5, 19.609]]}, "run_times": ["melt and quench of 2 cells with the learned potential PET-MAD, 64 runs (164 atoms): 4,152 to 5,146 s each on 4 vCPUs (AMD EPYC).", "r²SCAN relaxation, 127 runs (164 atoms): 97 to 1,127 s each on 16 vCPUs (AMD EPYC, Intel Xeon).", "HSE06 single point, 4 runs (164 atoms): 407 to 981 s each on 16 vCPUs (AMD EPYC, Intel Xeon)."]}